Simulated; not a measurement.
{"material": "amorphous SiO₂/largely crystalline HfO₂ with an oxide layer of 75% Rb and 25% Mg", "family": "dipole layers between amorphous silica and largely crystalline hafnia", "design": {"dopant": "Rb", "codopant": "Mg", "share": 25}, "added_cations_1e14_per_cm2": {"Mg": 1.81, "Rb": 5.44}, "method": "Learned potentials made this structure. NEP89 quenched the two films, and PET-MAD relaxed them, and then, with every mass set to 25 u, melted the middle of the stack at 5000 K, held it at 3200 K for 4.5 ps, cooled it to 1400 K in 9 ps and then to 100 K, and relaxed it. r²SCAN at 500 eV (PAW, Γ point, dipole correction) then relaxed it for up to 12 steps, towards 0.12 eV/Å. Atoms tagged 0 stayed where the potentials put them, and those tagged 2 moved as one body. The undoped stacks' and crystalline oxides' values were calculated beforehand in the DFT code, with the same PAW files. A threshold shift is the vacuum step of a blank, which is the same stack with a layer of HfO₂, less this stack's.", "check_against_measurements": "This method missed its check: for six elements, differences between mean shifts were 0.32 V off, where 0.25 was allowed and predicting no change gives 0.44. That supports a large change's direction, and not its size. The other quantities are unchecked. No measured shift was compared for Rb.", "limits": "There is no silicon channel, gate metal or fixed charge, and the layer was put at the interface by hand. The potentials have no explicit long-range electrostatics. PET-MAD's energies favour large dipoles more than r²SCAN's do, so it probably exaggerates differences between layers. The slab's free faces can set its gap. The melt's height is fixed by an assumed volume for each oxide, which the added thickness mostly repeats.", "note": "This is one small glass. Its step scatters from glass to glass by 0.6 to 1.2 V, depending on the layer, so only the mean of many is a prediction. A state's shares are as the DFT code divides it among the atoms, and another division would give other shares.", "zero_of_the_shifts": "The blank only adds HfO₂ to HfO₂, which should shift nothing, yet its vacuum step lies 0.26 ± 0.05 V from that of the stack with no layer, for an unknown cause. So the zero of these shifts is unsure by about that much, and those from the blank were mostly more negative than the measured ones.", "threshold_shift_of_all_cells_V": {"mean": -1.719, "standard_error": 0.12, "cells": 122, "mean_from_the_stack_with_no_layer": -1.463}, "r2SCAN": {"vacuum_step_hafnia_less_silica_eV": 3.413, "slab_gap_eV": 0.222, "highest_filled_state_shares": {"O": 0.92, "Si": 0.0, "Hf": 0.05, "Rb": 0.03, "Mg": 0.0}, "lowest_empty_state_shares": {"O": 0.65, "Si": 0.32, "Hf": 0.0, "Rb": 0.02, "Mg": 0.0}, "threshold_shift_V": -5.236, "largest_force_left_eV_per_angstrom": 0.048, "dopants": {"Mg": {"effective_coordination_number": 3.88, "oxygen_bond_angstrom": 1.975, "share_of_its_oxygens_on_Si": 0.12, "share_of_its_oxygens_on_Hf": 0.88}, "Rb": {"effective_coordination_number": 5.19, "oxygen_bond_angstrom": 2.856, "share_of_its_oxygens_on_Si": 0.53, "share_of_its_oxygens_on_Hf": 0.47}}, "Si_O_Si_bridges": 47, "oxygens_on_one_Si": 2, "O_O_bonds": 0}, "structure_from_the_learned_potentials": {"cell_angstrom": [10.5, 10.5, 29.0], "elements": "O O Si O O O O O O Si Si Si Si O O Si O Si O O O Si Si O O Si O O Si O O O O Si O Si Si O O Si O O O O O O O O Si O O O Si O O O O Si Si Si Si O Si Si O O O O O Si O O Hf O O Hf O Hf Hf O O O Hf Hf O O Hf O Hf O Hf O O O Hf O Hf O O O O O Hf O O O O O O O O O O O O O O O O Hf O O Hf Hf O O O Hf O O Hf Hf O O O Hf O O Hf Hf O Hf Hf Hf Rb Mg Rb O Rb O O Rb O Mg Rb Rb O", "tags": "1100100101001000111011101110101010011110011010010110010101100001001110102121212121212111222222121111122122221112111121111112112222112222122121221111111111111", "positions_angstrom": [[0.348, 2.679, 12.496], [4.379, 8.436, 9.838], [0.344, 5.976, 6.136], [9.718, 9.804, 5.324], [4.715, 2.681, 10.643], [4.152, 6.838, 7.823], [7.251, 0.693, 5.209], [9.826, 4.685, 10.95], [0.529, 8.757, 7.443], [6.964, 10.094, 11.268], [0.458, 9.596, 8.815], [3.5, 6.407, 6.396], [5.77, 5.626, 11.591], [6.832, 5.11, 6.686], [0.654, 3.058, 7.867], [5.507, 4.121, 6.554], [6.866, 10.192, 9.678], [9.513, 8.664, 11.139], [8.049, 5.637, 9.099], [6.113, 8.684, 7.828], [1.52, 2.529, 10.156], [5.598, 3.58, 9.617], [8.662, 5.778, 10.593], [4.323, 5.068, 5.939], [0.316, 9.032, 12.066], [1.746, 9.572, 11.472], [5.214, 4.468, 12.576], [5.189, 3.599, 8.062], [0.342, 2.074, 9.144], [5.562, 2.706, 5.682], [7.38, 5.846, 11.609], [8.28, 10.356, 7.412], [7.444, 1.058, 11.648], [6.818, 10.139, 8.095], [4.544, 0.043, 5.292], [1.686, 2.226, 11.746], [4.501, 2.993, 12.265], [5.555, 9.591, 11.893], [9.622, 9.399, 9.702], [5.759, 1.071, 5.846], [3.595, 9.379, 7.443], [5.001, 7.005, 11.978], [7.117, 3.073, 9.852], [9.48, 6.137, 7.065], [2.855, 3.181, 12.313], [8.721, 3.647, 7.416], [3.735, 7.748, 5.434], [1.674, 9.254, 9.868], [0.486, 8.895, 5.809], [9.439, 2.012, 9.977], [9.547, 7.108, 10.8], [1.92, 6.02, 6.613], [4.563, 8.34, 8.247], [8.342, 3.205, 12.231], [1.916, 9.595, 5.364], [5.355, 5.137, 10.094], [0.292, 7.362, 5.239], [4.501, 8.448, 11.439], [8.108, 2.325, 10.9], [8.717, 0.44, 5.94], [3.476, 9.358, 5.814], [0.119, 4.393, 5.657], [10.071, 3.192, 6.651], [9.776, 3.944, 12.476], [9.642, 1.796, 5.939], [0.574, 0.648, 8.439], [3.018, 8.737, 12.061], [1.936, 0.624, 11.875], [4.96, 1.947, 13.317], [8.234, 5.179, 7.553], [8.105, 9.061, 11.81], [5.866, 0.78, 7.442], [6.644, 5.871, 22.265], [10.118, 3.041, 19.937], [4.896, 6.985, 21.974], [6.637, 6.975, 18.254], [6.643, 4.498, 23.737], [4.877, 4.476, 19.673], [1.397, 3.208, 23.365], [2.03, 10.347, 17.985], [3.146, 4.499, 23.736], [6.642, 0.43, 20.155], [8.396, 8.458, 23.361], [3.097, 1.554, 18.083], [1.398, 9.713, 21.778], [3.378, 2.052, 16.228], [8.432, 4.166, 19.567], [6.486, 1.981, 16.195], [3.144, 5.871, 22.262], [3.145, 9.748, 23.737], [10.145, 0.625, 22.261], [10.145, 4.501, 23.737], [3.146, 2.058, 23.791], [6.646, 7.308, 23.79], [1.635, 9.533, 19.754], [1.397, 4.462, 21.781], [10.099, 6.624, 18.039], [10.133, 5.58, 20.07], [4.873, 8.196, 18.113], [4.83, 5.67, 18.082], [10.447, 0.351, 16.606], [8.394, 4.463, 21.782], [8.396, 3.207, 23.364], [0.975, 7.978, 18.743], [10.146, 2.06, 23.789], [3.144, 7.307, 23.787], [4.896, 1.736, 21.974], [10.146, 7.31, 23.789], [3.362, 3.16, 19.343], [2.621, 7.795, 16.574], [8.375, 5.416, 17.996], [8.394, 9.712, 21.777], [6.832, 7.294, 16.402], [10.181, 0.062, 19.945], [3.234, 8.334, 19.92], [10.294, 7.524, 16.317], [8.395, 6.987, 21.973], [3.081, 5.599, 20.137], [6.676, 5.594, 20.139], [6.774, 1.6, 18.066], [6.537, 8.394, 19.89], [6.438, 3.186, 19.292], [10.061, 1.348, 18.231], [6.645, 0.622, 22.264], [8.587, 2.694, 17.972], [1.244, 2.518, 18.128], [10.145, 9.751, 23.73], [1.396, 8.458, 23.361], [4.895, 9.709, 21.78], [1.397, 1.739, 21.974], [8.196, 9.516, 19.721], [1.349, 4.135, 19.563], [4.896, 4.46, 21.779], [6.646, 2.058, 23.79], [6.646, 9.749, 23.736], [4.896, 8.455, 23.363], [1.367, 5.399, 17.99], [8.395, 1.738, 21.973], [3.145, 0.622, 22.265], [3.132, 7.004, 18.29], [1.395, 6.988, 21.972], [4.897, 9.588, 19.621], [10.144, 5.873, 22.265], [4.896, 3.207, 23.363], [8.405, 9.347, 15.594], [4.928, 2.058, 15.22], [0.956, 2.977, 15.465], [9.932, 4.854, 13.712], [4.817, 9.07, 15.678], [8.17, 0.138, 18.074], [8.646, 7.906, 18.684], [1.422, 6.596, 14.473], [4.949, 0.545, 18.135], [1.025, 9.045, 16.817], [2.072, 5.378, 9.638], [7.562, 4.743, 15.454], [3.18, 0.438, 20.18]]}, "structure_after_r2SCAN": {"cell_angstrom": [10.5, 10.5, 29.0], "elements": "O O Si O O O O O O Si Si Si Si O O Si O Si O O O Si Si O O Si O O Si O O O O Si O Si Si O O Si O O O O O O O O Si O O O Si O O O O Si Si Si Si O Si Si O O O O O Si O O Hf O O Hf O Hf Hf O O O Hf Hf O O Hf O Hf O Hf O O O Hf O Hf O O O O O Hf O O O O O O O O O O O O O O O O Hf O O Hf Hf O O O Hf O O Hf Hf O O O Hf O O Hf Hf O Hf Hf Hf Rb Mg Rb O Rb O O Rb O Mg Rb Rb O", "tags": "1100100101001000111011101110101010011110011010010110010101100001001110102121212121212111222222121111122122221112111121111112112222112222122121221111111111111", "positions_angstrom": [[0.371, 2.645, 12.41], [4.395, 8.449, 9.826], [0.344, 5.976, 6.136], [9.718, 9.804, 5.324], [4.751, 2.678, 10.647], [4.152, 6.838, 7.823], [7.251, 0.693, 5.209], [9.849, 4.664, 10.868], [0.529, 8.757, 7.443], [6.975, 10.124, 11.27], [0.458, 9.596, 8.815], [3.5, 6.407, 6.396], [5.802, 5.631, 11.587], [6.832, 5.11, 6.686], [0.654, 3.058, 7.867], [5.507, 4.121, 6.554], [6.859, 10.224, 9.668], [9.513, 8.66, 11.126], [8.057, 5.654, 9.082], [6.113, 8.684, 7.828], [1.587, 2.512, 10.128], [5.617, 3.586, 9.628], [8.689, 5.772, 10.585], [4.323, 5.068, 5.939], [0.31, 9.064, 12.026], [1.757, 9.558, 11.463], [5.216, 4.481, 12.549], [5.189, 3.599, 8.062], [0.375, 2.08, 9.156], [5.562, 2.706, 5.682], [7.41, 5.836, 11.591], [8.28, 10.356, 7.412], [7.487, 1.078, 11.635], [6.818, 10.139, 8.095], [4.544, 0.043, 5.292], [1.741, 2.201, 11.729], [4.557, 2.974, 12.291], [5.556, 9.629, 11.869], [9.613, 9.378, 9.669], [5.759, 1.071, 5.846], [3.595, 9.379, 7.443], [5.037, 7.018, 11.923], [7.147, 3.093, 9.846], [9.48, 6.137, 7.065], [2.906, 3.144, 12.311], [8.721, 3.647, 7.416], [3.735, 7.748, 5.434], [1.68, 9.244, 9.846], [0.486, 8.895, 5.809], [9.46, 2.017, 9.958], [9.567, 7.107, 10.771], [1.92, 6.02, 6.613], [4.563, 8.34, 8.247], [8.404, 3.239, 12.228], [1.916, 9.595, 5.364], [5.389, 5.148, 10.077], [0.292, 7.362, 5.239], [4.525, 8.465, 11.437], [8.148, 2.356, 10.908], [8.717, 0.44, 5.94], [3.476, 9.358, 5.814], [0.119, 4.393, 5.657], [10.071, 3.192, 6.651], [9.862, 3.961, 12.44], [9.642, 1.796, 5.939], [0.574, 0.648, 8.439], [3.024, 8.702, 12.013], [1.995, 0.604, 11.844], [5.068, 1.94, 13.323], [8.234, 5.179, 7.553], [8.096, 9.059, 11.767], [5.866, 0.78, 7.442], [6.91, 6.182, 22.3], [10.395, 3.32, 19.953], [5.162, 7.296, 22.009], [6.893, 7.264, 18.337], [6.909, 4.81, 23.772], [5.144, 4.762, 19.727], [1.663, 3.519, 23.4], [2.259, 10.661, 18.005], [3.412, 4.81, 23.771], [6.905, 0.746, 20.155], [8.662, 8.769, 23.396], [3.342, 1.853, 18.108], [1.664, 10.024, 21.813], [3.591, 2.303, 16.201], [8.701, 4.451, 19.627], [6.78, 2.26, 16.18], [3.41, 6.182, 22.297], [3.411, 10.06, 23.772], [10.412, 0.936, 22.296], [10.411, 4.812, 23.773], [3.412, 2.369, 23.827], [6.912, 7.619, 23.825], [1.896, 9.856, 19.801], [1.663, 4.774, 21.816], [10.352, 6.926, 18.133], [10.408, 5.866, 20.089], [5.147, 8.502, 18.185], [5.084, 5.966, 18.136], [10.685, 0.619, 16.612], [8.66, 4.774, 21.817], [8.662, 3.518, 23.4], [1.232, 8.295, 18.794], [10.412, 2.371, 23.824], [3.411, 7.618, 23.822], [5.162, 2.047, 22.009], [10.412, 7.622, 23.824], [3.621, 3.466, 19.341], [2.92, 8.064, 16.643], [8.65, 5.708, 18.067], [8.66, 10.024, 21.812], [7.048, 7.502, 16.452], [10.442, 0.364, 19.965], [3.496, 8.662, 19.976], [10.575, 7.732, 16.356], [8.661, 7.298, 22.008], [3.342, 5.904, 20.156], [6.937, 5.898, 20.15], [7.04, 1.896, 18.093], [6.808, 8.707, 19.942], [6.696, 3.487, 19.298], [10.325, 1.638, 18.269], [6.911, 0.933, 22.299], [8.853, 2.991, 17.994], [1.492, 2.83, 18.1], [10.411, 10.062, 23.766], [1.663, 8.769, 23.396], [5.161, 10.02, 21.815], [1.663, 2.05, 22.009], [8.455, 9.829, 19.766], [1.619, 4.432, 19.598], [5.162, 4.772, 21.814], [6.912, 2.369, 23.825], [6.912, 10.06, 23.771], [5.162, 8.766, 23.398], [1.645, 5.709, 18.026], [8.661, 2.05, 22.008], [3.411, 0.933, 22.3], [3.415, 7.309, 18.403], [1.661, 7.299, 22.007], [5.168, 9.912, 19.67], [10.41, 6.184, 22.3], [5.162, 3.518, 23.398], [8.655, 9.54, 15.714], [5.182, 2.202, 15.268], [1.111, 2.784, 15.366], [10.15, 4.945, 13.584], [5.074, 9.296, 15.772], [8.431, 0.44, 18.098], [8.896, 8.234, 18.686], [1.844, 6.156, 15.205], [5.207, 0.858, 18.125], [1.298, 9.28, 16.872], [2.159, 5.505, 10.17], [7.898, 4.943, 15.65], [3.442, 0.763, 20.179]]}, "run_times": ["melt and quench of 2 cells with the learned potential PET-MAD, 64 runs (157 atoms): 2,213 to 6,063 s each on 4 vCPUs (AMD EPYC, Intel Xeon).", "r²SCAN relaxation, 122 runs (157 atoms): 121 to 1,077 s each on 16 vCPUs (AMD EPYC, Intel Xeon).", "HSE06 single point, 4 runs (157 atoms): 434 to 821 s each on 16 vCPUs (AMD EPYC, Intel Xeon)."]}